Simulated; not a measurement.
{"formula": "Ag2WO4", "space_group": "Fd-3m", "property": "the band gap in LAK, TASK, mTASK or HLE17, semilocal stand-ins for a hybrid", "method": {"name": "a meta-GGA made for gaps, starting from the crystal as relaxed in r²SCAN", "program": "VASP 6.6.1", "settings": {"functional": "mTASK"}, "run_in": "mTASK", "in_general": "Each meta-GGA is self-consistent on the ground state's structure and magnetic order, without spin–orbit coupling. Against measured gaps, our mean signed errors for s–p semiconductors and for insulators over 4.5 eV were: TASK +0.1 and −0.5 eV, mTASK +0.4 and +0.5, LAK −0.2 and −2.4, HLE17 −0.3 and −1.7, and r²SCAN −0.6 and −2.5. All were low for oxides with empty d shells, and TASK averaged −0.7 in oxides and fluorides. VASP gives the levels, and our own scripts find the band edges. Any check in GPAW calls Libxc through a wrapper of our own for LAK and HLE17, and makes some of its PAW files afresh."}, "structure": {"origin_choice": 2, "cell": {"a": 9.345}, "sites": [["Ag", "16c", 0, 0, 0], ["W", "8b", 0.375, 0.375, 0.375], ["O", "32e", 0.2646, 0.2646, 0.2646]], "relaxed_in": "r²SCAN", "starting_structure": "a calculated one from the Open Quantum Materials Database"}, "values": {"band_gap_in_mTASK_in_eV": 3.5, "excess_of_the_least_direct_gap_over_the_band_gap_in_mTASK_in_eV": 0}, "notes_on_the_results": {"notes": ["Band gap in mTASK, by VASP, on the structure that r²SCAN gave: 3.50 eV, direct, at Γ.", "Band gap in r²SCAN itself, by our DFT code in the ground state: 2.11 eV, direct, at Γ."]}, "run_times": {"this_calculation": ["VASP, mTASK ground state and band-edge search (14 atoms, 4×4×4 k-mesh): 3.2 min on 16 vCPUs (Intel Xeon)."]}}